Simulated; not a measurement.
{"what": "Modifying a surface, as before an etch: added HCl, on bare α-Al₂O₃(0001)", "coverage": "1 HCl molecule in the cell, which is 0.7 per nm², or 1/7 for each (1×1) cell of the unreconstructed face", "series": "The coverage changes, through 1, 4, 7, 10, 14 and 21 in the cell.", "method": "Plane-wave PAW DFT in our DFT code, with a smooth cutoff centred on 570 eV, a Γ-centred 2×2 mesh, a dipole correction, and Gaussian smearing of 0.02 eV, extrapolated to zero. Slabs and gases were relaxed in r²SCAN+rVV10. RPBE, rev-vdW-DF2 and HSE06 are single points on the r²SCAN+rVV10 structures and lattice, and of those only rev-vdW-DF2 has dispersion. The cell keeps the untreated lattice, so a modified layer can be strained. Energies have no zero-point, thermal or spin–orbit terms, and none is a barrier. Each slab's energy had a search for lower electronic states, spin-polarised ones included (a lighter one in HSE06). Each gas is the lowest of a few shapes, in each functional's own lowest spin, which needn't be the measured ground state.", "starting_surface": "Al₅₆O₈₄, over 137.0 Å². The slab was cut from the bulk crystal, with 4 Al–O₃–Al layers, of which the lowest is held. Its back is bare and relaxed.", "search": "Basin hopping with short anneals, on the learned potentials PET-MAD-XS and PET-MAD-S (1.6), which have no spin, tried 5,108 structures, with the added atoms on the surface, in its bonds and beneath it. The lowest structures with other added elements were also tried here, first on a learned potential. The surface's own atoms could move, but none was added or lost. A structure didn't count if a molecule had come off (but for a hydride that hydrogen bonds hold), if two like added atoms had bonded, if one lay among the held atoms, or if it stood over 6 Å above the starting top. DFT calculated 12 of them and relaxed 11, with PET-MAD-S choosing the optimiser's steps. The lowest in this cell needn't be the real surface's form, nor one that it can reach.", "known_errors": "This surface's values haven't been checked against measurements. On elemental metals, r²SCAN+rVV10 overbound 14 measured adatoms by a mean 12% of their bonds (0.41 eV), and RPBE erred by 5%. Against nine measured enthalpies of reactions among main-group gases, the bare electronic energies were off by a mean 2% (0.16 eV) in r²SCAN+rVV10, 8% in RPBE, 5% in rev-vdW-DF2 and 2% in HSE06. Against four of tungsten's fluorides, which also lack spin–orbit coupling, r²SCAN+rVV10 overbound by a mean 7% (0.9 eV). Removal energies haven't been checked against measurements, and aren't etch rates. They can jump by several eV between coverages, with how well the hole heals. Of about 1,600 whose remaining atoms another calculation also reached, a fifth were over 10% lower with the rest in its lowest known form. RPBE's removal energies can be far below the others'. In one test each on Si, TiN and HfO₂, relaxing the slabs in RPBE at its own volume raised them by 1, 5 and 19% (up to 0.65 eV), which closed under a fifth of that difference. A second search, twice as hard and from another seed, ended over 0.05 eV a cell above or below the first in 3 of 78 plain overlayers, and in 33 of 76 rebuilt layers. Those 33 differed by a median 3% of the mean reaction energy (0.04 eV), and four by over 10%. On the same structures and one k-point, VASP differed from our DFT code by a mean 0.7% in both 173 reaction energies (0.01 eV) and 100 removal energies (0.03 eV).", "lowest_structure_in_r²SCAN+rVV10": "The added atoms lie on the surface, and break none of its back bonds. Still whole: 0 of the 1 HCl.", "reaction_energies_eV (negative is downhill)": [{"reaction": "HCl(g) → HCl(surface, split or whole)", "mean_from_the_starting_surface": {"r²SCAN+rVV10": -2.25, "RPBE": -1.81, "rev-vdW-DF2": -2.07, "HSE06": -2.04}, "methods_on_its_sign": "they agree"}], "the_modified_layer": {"about": "All in r²SCAN+rVV10, as means over each group. For the surface's own atoms, two numbers are the values before and after the modification. Bonds are judged by distance. A back bond joins two of the starting surface's atoms, other than H and terminal groups, and counts as broken once it's 25% longer or another atom has gone into it. ICOHP (more negative for a stronger covalent bond, and not a bond energy) and the bond order ICOBI come from our DFT code's own, still provisional projection, and compare only between bonds of the same elements. Bader's charges are left out where their basins are in doubt. Löwdin's depend on the projection, and show only trends.", "added_atoms": [{"atoms": "1 Cl, bonded to 1 Al", "height_over_those_Å": 2.11, "Bader_charge_e": -0.85, "Löwdin_charge_e": -0.35, "Cl–Al": {"length_Å": 2.121, "ICOHP_eV": -7.5, "ICOBI": 0.87}}, {"atoms": "1 H, bonded to 1 O", "height_over_those_Å": 0.76, "Bader_charge_e": 0.62, "Löwdin_charge_e": 0.43, "H–O": {"length_Å": 0.97, "ICOHP_eV": -9.04, "ICOBI": 0.77}}], "lowest_and_highest_added_atom_over_the_starting_top_Å": [0.7, 2.66], "mean_distance_to_the_nearest_like_added_atom_Å": {"H": 12.58, "Cl": 12.58}, "the_surface's_atoms": [{"atoms": "1 Al, bonded to 1 Cl of the added atoms", "rise_Å": 0.55, "Bader_charge_e": [2.55, 2.56], "change_of_Löwdin_charge_e": -0.19, "back_bonds_an_atom": {"before": 3.0, "kept": 3.0}, "kept_back_bonds": {"to": "O", "length_Å": [1.687, 1.773], "ICOHP_eV": [-6.94, -5.66], "ICOBI": [0.701, 0.535]}}, {"atoms": "1 O, bonded to 1 H of the added atoms", "rise_Å": 0.09, "Bader_charge_e": [-1.71, -1.52], "change_of_Löwdin_charge_e": 0.16, "back_bonds_an_atom": {"before": 3.0, "kept": 3.0}, "kept_back_bonds": {"to": "Al", "length_Å": [1.791, 1.953], "ICOHP_eV": [-5.83, -4.03], "ICOBI": [0.517, 0.339]}}], "broken_back_bonds_in_the_cell": 0}, "levels_eV": {"about": "The edges are the highest filled and lowest empty levels on the mesh, from the vacuum over the top face. The whole slab's are often states of its untreated back. They are a thin slab's, which may be surface states, and aren't the bulk's ionisation energy or electron affinity.", "edges": {"r²SCAN+rVV10": {"before": {"whole_slab": [-6.65, -1.29]}, "after": {"whole_slab": [-7.07, -1.9]}}, "HSE06": {"before": {"whole_slab": [-7.37, -1.19]}, "after": {"whole_slab": [-7.85, -1.81]}}}, "rise_of_the_vacuum_level_over_the_held_atoms'_potential": {"r²SCAN+rVV10": 0.66, "RPBE": 0.66, "rev-vdW-DF2": 0.63, "HSE06": 0.68}}, "other_structures": {"others_that_r²SCAN+rVV10_relaxed_to_within_0.01_to_0.2_eV_a_cell": 1, "some_with_other_sites_or_bonds (which needn't be the next lowest)": [{"r²SCAN+rVV10_energy_above_this_one_eV_a_cell": 0.7, "added_atoms": "1 Cl bonded to 1 Al; 1 H bonded to 1 O. Broken bonds of the surface's own: 1. New ones: 1."}]}, "structure": {"about": "Relaxed in r²SCAN+rVV10, in Cartesian Å, and without its 63 deepest atoms.", "cell": [[12.576, 0.0, 0.0], [-6.288, 10.891, 0.0], [0.0, 0.0, 26.0]], "added": ["Cl 3.61 10.46 11.42", "H 9.76 1.66 9.47"], "others": ["Al 3.61 10.21 9.31", "Al 5.38 1.03 8.81", "Al -4.50 8.83 8.81", "Al 0.00 7.26 8.80", "Al 4.48 5.71 8.79", "Al 0.89 2.58 8.78", "O 9.61 1.07 8.71", "O 6.96 0.45 8.63", "O -0.28 8.92 8.63", "O -1.30 6.19 8.63", "O -2.21 10.86 8.63", "O 5.11 2.69 8.63", "O -2.93 8.25 8.63", "O 3.19 4.63 8.63", "O 2.47 2.00 8.63", "O 4.21 7.36 8.62", "O 0.62 4.24 8.62", "O 6.77 7.77 8.62", "O 6.06 5.12 8.62", "O -4.79 10.48 8.62", "O 8.70 5.84 8.62", "O 1.57 6.67 8.61", "O 7.70 3.05 8.61", "O -0.43 1.53 8.60", "O 2.32 9.32 8.59", "O 10.53 3.51 8.59", "O 5.11 9.79 8.57", "Al 8.96 4.18 8.47", "Al -0.90 4.67 7.77", "Al 7.17 6.25 7.77", "Al 6.25 10.88 7.76", "Al 3.59 3.11 7.76", "Al -1.79 9.34 7.76", "Al 2.70 7.80 7.75", "Al 8.05 1.53 7.73", "Al 0.92 9.85 7.50", "Al 6.28 3.62 7.49", "Al -2.71 6.77 7.49", "Al 1.80 5.19 7.48", "Al 2.68 0.52 7.47", "Al 5.36 8.32 7.47", "Al 10.83 2.08 7.37", "O 7.51 4.75 6.52", "O -2.33 5.12 6.52", "O 9.21 2.53 6.50", "O 8.38 0.13 6.49", "O -0.68 10.31 6.48", "O -1.52 7.88 6.48", "O 4.71 4.08 6.48", "O 5.79 6.70 6.48", "O 3.88 1.66 6.48", "O 0.20 5.64 6.48", "O 1.11 0.98 6.48", "O 2.20 3.59 6.48", "O -3.20 9.82 6.48", "O 2.98 6.32 6.47", "O 1.29 8.26 6.47", "O 8.29 7.20 6.47", "O 6.68 2.03 6.47", "O 6.56 9.45 6.47", "O 11.17 0.50 6.45", "O -0.60 3.23 6.45", "O 3.81 8.72 6.44", "Al 3.59 10.36 5.62", "Al 0.00 7.27 5.59", "Al 5.38 1.03 5.59", "Al 4.49 5.70 5.59", "Al -4.50 8.83 5.59", "Al 0.92 2.59 5.58", "Al 8.98 4.15 5.55", "Al 7.19 6.24 5.18", "Al -1.80 9.33 5.18", "Al 3.60 3.11 5.18", "Al -0.88 4.67 5.17", "Al 2.70 7.78 5.17", "Al 0.00 0.00 5.17", "Al 8.08 1.54 5.16"]}, "second_search": {"method": "A random sample of series was searched again, twice as hard and from another seed, with the same DFT. The rest of this record is the first search's.", "lowest_structure_in_r²SCAN+rVV10": "The added atoms lie on the surface, and break none of its back bonds. Still whole: 0 of the 1 HCl.", "mean_energy_of HCl(g) → HCl(surface, split or whole), eV": {"r²SCAN+rVV10": -2.25, "RPBE": -1.81, "rev-vdW-DF2": -2.07}, "rise_of_the_vacuum_level_eV": {"r²SCAN+rVV10": 0.65, "RPBE": 0.65, "rev-vdW-DF2": 0.62}}, "run_times": ["r²SCAN+rVV10 relaxation of the starting surface in our DFT code, with other functionals' single points (140 atoms): 652 s on 16 vCPUs (AMD EPYC).", "r²SCAN+rVV10 relaxations of a gas in our DFT code, with other functionals' single points (2 atoms): 291 s on 8 vCPUs (AMD EPYC).", "relaxations with the treatment undone, on the learned potential PET-MAD-S (1.6): 132 s on 16 vCPUs (AMD EPYC 9755).", "HSE06 single points in our DFT code, from r²SCAN+rVV10's states, 2 runs (140 to 142 atoms): 32 s each on one H200.", "basin hopping on the learned potentials PET-MAD-XS and PET-MAD-S (1.6), 4 runs (142 atoms): 1,485 to 5,379 s each on 16 vCPUs (AMD EPYC, Intel Xeon).", "r²SCAN+rVV10 relaxations of a coverage's candidates in our DFT code, with other functionals' single points, 2 runs (142 atoms): 1,333 to 1,850 s each on 16 vCPUs (AMD EPYC, Intel Xeon).", "relaxations with a learned potential, and not DFT (142 atoms): 2 s on one shared H100.", "a look for atoms to remove, on the learned potential PET-MAD-S (1.6): 3 s on 16 vCPUs (Intel Xeon)."]}